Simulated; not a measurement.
{"property": "XPS core-level shifts at a defect", "host": "rutile GeO₂", "formula": "GeO2", "space_group": "P4_2/mnm", "defect": "Hf on a site of Ge", "symbol": "Hf_Ge(0)", "charge": 0, "series": ["Core-level shifts of the host's atoms around a guest on a site of Ge in rutile GeO₂"], "method": "Every value is calculated by DFT, and not measured, in the plane-wave PAW program VASP 6.6.1. The cell has 144 sites, on a lattice from r²SCAN in our DFT code, with one mean-value k-point, a cutoff of 410 eV, a finer grid for the density than usual and the PAW files Ge_d_GW, Hf_sv_GW and O. The start is the lowest state of this charge in an earlier search of many sites, shapes and spins, in r²SCAN and HSE06. Its relaxation is in the meta-GGA r²SCAN, as a closed shell. That state's bonds, charges and core levels are used to choose at most three atoms, within 5.5 Å of the defect. On that structure, r²SCAN, the screened hybrid HSE06 and the GGA PBEsol give each one's binding energy as the difference of two total energies (ΔSCF), without and with a whole core hole. Its electron leaves the cell, the valence electrons relax, and the atoms and the other core electrons are held. The hole has no spin, and there is no spin–orbit coupling. Such an energy holds a constant of the PAW file, so only its shift is given, from a reference in the same supercell. Our own code aligns each cell with the perfect one by its far atoms' core levels, and takes out the potential of a charged defect's images, as Kumagai and Oba's point charges (Phys. Rev. B 89, 195205) in the crystal's calculated static permittivity. Bader charges are from critic2, with the smooth valence density summed in the whole density's basins, so they can differ from all-electron ones. The warm-ups start from neutral atoms' density, which in a charged cell draws a harmless warning from VASP's mixer (BRMIX).", "definitions": "A positive shift is to a higher binding energy. It's that between two peaks of one sample, with one Fermi level, in the limit of few defects. A defect that moves the Fermi level also moves all the peaks together, which isn't counted. A charged defect's own potential is counted, with no screening by free carriers or by a nearby defect of the other sign. The initial-state part is from the Kohn–Sham core level in the ground state, and the screening part is the rest, which is negative where the electrons screen the hole better than at the reference. The final state is the one that an SCF with a closed shell reached, and there are no satellites, widths or intensities. Few atoms lie beside a dilute defect, so a shift doesn't show that its peak could be seen. A small v is a vacancy.", "lab_check": "This method missed its lab check, whose mark was a mean miss of 25%. On 36 shifts of a host's atom with one or two known bonds changed, r²SCAN's mean miss was 0.63 eV, or 56% of the measured shifts' mean size (59% in HSE06 and 52% in PBEsol). Of the 34 that were measured at 0.3 eV or more, it gave 33 the right sign and 1 almost no shift, but it gave the smaller shift of Si–H in silicon the wrong sign. All are lines of O, C, Si, Ge or As, so no metal's line was checked, and none was measured at a lone defect in a bulk crystal. They are of the same bond at a surface, at an interface or in a film, where its strain, screening and charge differ. Our shift was too large in 13 of the 14 where our defect was charged (mostly O–H), and too small in 15 of the 22 where it was neutral. On 6 shifts between two forms of a guest, mostly in heavily doped or implanted samples, r²SCAN's mean miss was 2.55 eV (89%), with every sign right. Most of that miss is from two shifts in SiO₂ between forms of opposite charge, which it made about 2.5 times too large.", "known_error": "In our tests in r²SCAN, a cell about twice as large moved 35 shifts at 16 charged defects by a mean 0.02 eV (1.5% of their mean size) and at most 0.08, and 12 shifts at 6 neutral ones by a mean 0.04 eV (6%) and at most 0.15, at a deep defect in silicon. A cutoff of 600 eV with harder PAW files for the light elements moved 20 shifts by a mean 0.01 eV (0.7%). Like atoms' core levels in the perfect cells differ by up to 0.04 eV, and mostly by under 0.01, so a shift of under 0.1 eV means little. Searching 47 defects again, with three times the random moves, found a state that was over 0.1 eV lower at 5 of their 154 stable charges (3%), all in oxides.", "notes": ["Hf's own line isn't given, as this defect is the reference for Hf's other forms in this crystal."], "lines": [{"line": "O 1s", "atom": "O4", "which": "the O whose bonds the defect changes most, or one of several such, which is on or near a site of its own, 2.0 Å from the nearest part of the defect", "neighbours_in_r²SCAN": "2 Ge at 1.86 to 1.87 Å and 1 Hf at 2.03 Å", "Bader_charge_in_r²SCAN_e": -1.31, "against": "the line of O in the perfect crystal", "shift_eV": {"r²SCAN": -0.29, "HSE06": -0.29, "PBEsol": -0.28}, "agreement_between_methods": "The three methods agree on the sign. They span 0.01 eV, or 3% of their mean size.", "parts_in_r²SCAN_eV": {"initial_state": -0.36, "screening": 0.07}, "alignment_and_images_included_in_r²SCAN_eV": 0.11, "reference_sites_in_r²SCAN": [{"neighbours": "3 Ge at 1.88 to 1.91 Å", "Bader_charge_e": -1.29}]}, {"line": "Ge 2p", "atom": "Ge9", "which": "of the Ge at and around the defect, the one with the largest initial-state shift, which is on or near a site of its own, 2.9 Å from the nearest part of the defect", "neighbours_in_r²SCAN": "6 O at 1.86 to 1.92 Å", "Bader_charge_in_r²SCAN_e": 2.6, "against": "the line of Ge in the perfect crystal", "shift_eV": {"r²SCAN": -0.07, "HSE06": -0.07, "PBEsol": -0.07}, "agreement_between_methods": "The three methods agree that it's within 0.1 eV of zero. They span 0.00 eV.", "parts_in_r²SCAN_eV": {"initial_state": -0.07, "screening": 0.0}, "alignment_and_images_included_in_r²SCAN_eV": 0.11, "reference_sites_in_r²SCAN": [{"neighbours": "6 O at 1.88 to 1.91 Å", "Bader_charge_e": 2.58}]}], "structure_in_r²SCAN": {"shape": "One Hf lies on a 6-fold site of Ge, with 6 O at 2.02 to 2.03 Å.", "largest_force_eV_per_Å": 0.03, "triplet_above_the_closed_shell_at_this_structure_and_k_point_eV": 3.37, "nearest_and_most_shifted_atoms": {"columns": "atom, x, y and z (Å from the defect's middle), Bader charge (e), and initial-state shift (eV; Ge 2p and O 1s) from its own site in the perfect crystal, or for one of the defect's own atoms from its reference", "rows": ["Hf1 0.000 0.000 0.000 +2.67 –", "O2 -1.433 -1.430 0.000 -1.30 -0.16", "O3 1.430 1.433 0.000 -1.30 -0.16", "O4 0.897 -0.897 1.578 -1.31 -0.36", "O5 0.898 -0.897 -1.578 -1.31 -0.36", "O6 -0.899 0.899 1.577 -1.31 -0.36", "O7 -0.899 0.899 -1.577 -1.31 -0.36", "Ge8 -0.001 0.002 2.940 +2.60 -0.07", "Ge9 -0.001 0.002 -2.940 +2.60 -0.07", "O10 1.329 -3.031 0.000 -1.30 +0.07", "O11 3.031 -1.329 0.000 -1.30 +0.07", "O12 -1.332 3.034 0.000 -1.30 +0.07", "O13 -3.034 1.332 0.000 -1.30 +0.07", "O14 1.356 1.359 2.877 -1.29 -0.07", "O15 -1.359 -1.356 2.877 -1.29 -0.07", "O16 -1.359 -1.356 -2.877 -1.29 -0.07", "O17 3.556 -3.556 1.433 -1.29 +0.10", "O18 3.556 -3.556 -1.433 -1.29 +0.10"]}, "primitive_cell_Å": ["0.0000 0.0000 2.8701", "4.4116 0.0000 0.0000", "0.0000 4.4116 0.0000"], "supercell_matrix": [[3, 0, 2], [-3, 2, 0], [-3, 0, 2]], "nearest_image_Å": 12.3}, "run_times": ["r²SCAN relaxation in VASP, with core levels and a triplet's single point (144 atoms): 1,011 s on 16 vCPUs (AMD EPYC).", "r²SCAN relaxation of the perfect cell in VASP, with core levels (144 atoms): 446 s on 16 vCPUs (AMD EPYC).", "r²SCAN single point in VASP, and its Bader charges in critic2, 2 runs (144 atoms): 471 to 559 s each on 16 vCPUs (AMD EPYC, Intel Xeon).", "r²SCAN single points without a core hole and with each, in VASP, from a semilocal warm-up, 3 runs (144 atoms): 334 to 754 s each on 16 vCPUs (AMD EPYC, Intel Xeon).", "HSE06 single point without a core hole, in VASP, from a semilocal warm-up, 2 runs (144 atoms): 1,291 to 1,585 s each on 16 vCPUs (AMD EPYC).", "HSE06 single point with a core hole, in VASP, from a semilocal warm-up, 4 runs (144 atoms): 765 to 1,805 s each on 16 vCPUs (AMD EPYC, Intel Xeon).", "PBEsol single points without a core hole and with each, in VASP, from a semilocal warm-up, 3 runs (144 atoms): 226 to 548 s each on 16 vCPUs (AMD EPYC).", "PBEsol single point without a core hole, in VASP, from a semilocal warm-up (144 atoms): 263 s on 16 vCPUs (AMD EPYC)."]}